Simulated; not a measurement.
{"formula": "RhAs2", "space_group": "P2_1/c", "property": "orbital make-up of the electronic states", "method": {"name": "r²SCAN, with Löwdin's projections of the states", "program": "our DFT code", "known_error": "In our tests on 61 crystals, our DFT code and VASP agreed within 0.05 eV on a centre and 1 point on a share nine times in ten, but another choice of orbitals often changes a share by 10 to 60% of itself, and typically moves a centre by 0.1 eV, or by 0.3 for an early metal's d and 0.7 for a metal's p."}, "notes": ["Our DFT code projects the states on free atoms' orbitals, made orthogonal by Löwdin's method, and our own script averages over energy, so counts and shares are approximate.", "A shell's centre is the mean energy of the middle 80% of its filled states, over all its element's atoms, and its marks are the means around their 10% and 90% points. Its count includes its share of the bonds, so a formally empty shell has one too.", "Energies are from the valence-band top, and states are counted down to −12 eV, or −17 for As 4s and As 4p. A shell may have gaps between its marks, so its centre is a mean and needn't be a level. Weight in a distant band can pull a mark far out, and the centre too.", "The shares of the highest filled and the lowest empty state are means over any states that are degenerate with them. Those within 0.3 eV can differ, since a flatter band nearby can outweigh that state.", "The rest of the states lies in shells that aren't named, such as most elements' outer s, or in no orbital, as between the atoms. Most metals' empty p shells aren't projected on, so their neighbours' counts and shares take in part of that weight."], "caution": "The crystal's structure or ground state is in some doubt; see the notes after the results.", "values": {"filled_shells": {"Rh 4d": {"electrons_per_atom": 8.2, "centre_eV": -3.19, "lower_mark_eV": -5.4, "upper_mark_eV": -1.5}, "As 4s": {"electrons_per_atom": 1.7, "centre_eV": -11.17, "lower_mark_eV": -13.2, "upper_mark_eV": -6.2}, "As 4p": {"electrons_per_atom": 3.3, "centre_eV": -3.59, "lower_mark_eV": -7.2, "upper_mark_eV": -1.0}}, "shares_within_0.3_eV_of_the_valence_band_top_percent": {"As 4p": 75, "Rh 4d": 17, "As 4s": 3, "the rest": 5}, "shares_within_0.3_eV_of_the_conduction_band_bottom_percent": {"Rh 4d": 46, "As 4p": 43, "As 4s": 8, "the rest": 2}, "shares_of_the_highest_filled_state_percent": {"As 4p": 70, "Rh 4d": 20, "As 4s": 4, "the rest": 6}, "shares_of_the_lowest_empty_state_percent": {"Rh 4d": 52, "As 4p": 25, "As 4s": 20, "the rest": 2}}, "structure": {"cell": {"a": 6.092, "b": 6.105, "c": 6.178, "beta": 114.18}, "sites": [["Rh", "4e", 0.2277, 0.0009, 0.2114], ["As", "4e", 0.1615, 0.1291, 0.8182], ["As", "4e", 0.3434, 0.6274, 0.1311]], "relaxed_in": "r²SCAN", "starting_structure": "a calculated one from the Materials Project"}, "ground_state": {"method": "r²SCAN", "program": "our DFT code", "energy_above_hull_meV_per_atom": 0, "magnetic_order": "none"}, "notes_on_the_results": {"notes": ["The remaining notes are on the crystal's structure and ground state.", "An estimate puts this formula's other structure higher. It rests on a stored DFT result in ABINIT's r²SCAN, shifted by a fit to the scale of our DFT code's r²SCAN. Only the shift depends on a structure that a learned potential relaxed.", "In r²SCAN, a gap as narrow as this crystal's is often half the real one, or less."]}, "run_times": {"this_property": ["Our DFT code, r²SCAN single point with density of states (12 atoms, 150 k-points, 900-point k-mesh for the density of states): 31 s on 16 vCPUs (AMD EPYC)."]}}